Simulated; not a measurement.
{"formula": "SrCaNiSi", "space_group": "R3m", "property": "orbital make-up of the electronic states", "method": {"name": "r²SCAN+rVV10, with Löwdin's projections of the states", "program": "our DFT code", "known_error": "In our tests on 61 crystals, our DFT code and VASP agreed within 0.05 eV on a centre and 1 point on a share nine times in ten, but another choice of orbitals often changes a share by 10 to 60% of itself, and typically moves a centre by 0.1 eV, or by 0.3 for an early metal's d and 0.7 for a metal's p."}, "notes": ["Our DFT code projects the states on free atoms' orbitals, made orthogonal by Löwdin's method, and our own script averages over energy, so counts and shares are approximate.", "A shell's centre is the mean energy of the middle 80% of its filled states, over all its element's atoms, and its marks are the means around their 10% and 90% points. Its count includes its share of the bonds, so a formally empty shell has one too.", "Energies are from the Fermi level, and states are counted down to −12 eV, or −17 for Si 3p. A shell may have gaps between its marks, so its centre is a mean and needn't be a level. Weight in a distant band can pull a mark far out, and the centre too.", "Densities of states are of both spins, and are converged to about 5%, except beside narrow peaks and in dips. Those at the Fermi level are averaged over about 0.1 eV, so beside a steep edge they take in its tail.", "The rest of the states lies in shells that aren't named, such as most elements' outer s, or in no orbital, as between the atoms. Most metals' empty p shells aren't projected on, so their neighbours' counts and shares take in part of that weight.", "The empty d shells of Sr and Ca are projected on for the shares, and not for the counts.", "The d shells of Sr and Ca are wide enough to take in part of the neighbours' states, so their weight at the Fermi level can be too high."], "values": {"filled_shells": {"Ni 3d": {"electrons_per_atom": 9.0, "centre_eV": -1.86, "lower_mark_eV": -2.9, "upper_mark_eV": -0.8}, "Si 3p": {"electrons_per_atom": 3.8, "centre_eV": -2.43, "lower_mark_eV": -4.1, "upper_mark_eV": -0.3}}, "states_at_the_fermi_level_per_eV_per_atom": 0.76, "mean_states_per_eV_per_atom_in_ranges_from_the_fermi_level": {"−1.5 to 0 eV": 0.74, "−0.3 to 0 eV": 0.77, "0 to 0.3 eV": 0.79, "0 to 1.5 eV": 0.71}, "shares_at_the_fermi_level_percent": {"Si 3p": 27, "Ni 3d": 22, "Sr 4d": 20, "Ca 3d": 13, "the rest": 18}, "states_at_the_fermi_level_per_eV_per_atom_of_its_element": {"Sr 4d": 0.62, "Ca 3d": 0.39, "Ni 3d": 0.67, "Si 3p": 0.81}}, "structure": {"cell": {"a": 4.049, "c": 23.61}, "sites": [["Sr", "3a", 0, 0, 0], ["Ca", "3a", 0, 0, 0.1703], ["Ni", "3a", 0, 0, 0.757], ["Si", "3a", 0, 0, 0.4236]], "relaxed_in": "r²SCAN+rVV10", "starting_structure": "a calculated one from the Alexandria database"}, "ground_state": {"method": "r²SCAN+rVV10", "program": "our DFT code", "energy_above_hull_meV_per_atom": 71, "magnetic_order": "none"}, "notes_on_the_results": {"notes": ["Within 1.5 eV of the Fermi level the density of states, per eV and atom and averaged over about 0.1 eV, is highest (0.95) at −0.50 eV. Within 1.5 eV of the Fermi level it is lowest (0.40) at −1.30 eV."]}, "run_times": {"this_property": ["Our DFT code, r²SCAN+rVV10 single point with density of states, 2 runs (4 atoms, 10×10×10 k-mesh, 19×19×19 k-mesh for the density of states): 20 to 32 s each on 16 vCPUs (AMD EPYC).", "Of these, the runs added for the analysis of the shells (methods run: r²SCAN+rVV10) used 5.3 vCPU-minutes.", "Of these, the runs added for the analysis of the Fermi level (methods run: r²SCAN+rVV10) used 8.5 vCPU-minutes.", "A calculation may also rest on runs that weren't added for it."]}}